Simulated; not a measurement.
{"formula": "BaSrCaFeO6", "space_group": "F-43m", "property": "magnetic moments under pressure", "method": {"name": "r²SCAN+U (U = 2.5 eV on Fe), from cells of slightly less and more volume with the shape and atoms relaxed, at 0 K", "program": "dft", "known_error": "In our tests of r²SCAN on three strongly magnetic metals, the net moment's fall with pressure was within 12% of the measured one in two of them, but three times too small in YFe₂, and in 29 crystals whose d ln m/d ln V was 1 or more, another meta-GGA found no magnetic order in half, and typically differed by a factor of two in the rest."}, "notes": ["The remaining notes are on the crystal's structure and ground state.", "r²SCAN+U can choose the wrong magnetic order, or give one to a crystal that really has none."], "caution": "The crystal's structure or ground state is in some doubt; see the notes after the results.", "structure": {"cell": {"a": 8.15}, "sites": [["Ba", "4a", 0, 0, 0], ["Sr", "4b", 0.5, 0.5, 0.5], ["Ca", "4c", 0.25, 0.25, 0.25], ["Fe", "4d", 0.75, 0.75, 0.75], ["O", "24g", 0.5243, 0.25, 0.25]], "relaxed_in": "r²SCAN+U (U = 2.5 eV on Fe)", "starting_structure": "a calculated one from the Materials Project"}, "values": {"log_moment_slope_with_log_volume": 0.24, "hydrostatic_bulk_modulus_GPa": 121}, "ground_state": {"method": "r²SCAN+U", "program": "dft", "energy_above_hull_meV_per_atom": 98, "magnetic_order": "ferromagnetic"}, "notes_on_the_results": {"notes": ["With 2% less and more volume (steps of 0.02 in ln V), and the shape and atoms relaxed, in the same magnetic order, the pressure changes by +2.54 and −2.31 GPa, which is a bulk modulus of 121 GPa.", "The integral of the spin density's size, which is 0.44 μB per atom, changes by −0.48% when squeezed and by +0.50% when stretched, so d ln m/d ln V is 0.24. The net moment doesn't change.", "The remaining notes are on the crystal's structure and ground state.", "The Fe ions lie on a symmetry axis and, by a rough count from the net moment, may have their d level partly filled. Uniform strains that split it led to no clearly lower state, but no run started from a Jahn–Teller distortion that alternates from ion to ion. So r²SCAN+U could have missed a gap that needs such a distortion, or an order of the orbitals or charges.", "The crystal comes out as a metal with its U, which suits insulators: a U favours moments, and an order of charges or orbitals that would open a gap can be missed."]}, "run_times": {"this_property": ["r²SCAN+U relaxation in a fixed cell, 3 runs (10 atoms, 9×9×9 k-mesh, spin-polarised): from 7 s (1 step) to 18 s (3 steps) on 16 vCPUs, summing to 35 s."]}}